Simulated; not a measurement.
{"formula": "Co4Ir5", "space_group": "Immm", "property": "Mössbauer parameters", "of": {"nucleus": "193Ir"}, "method": {"name": "r²SCAN", "program": "dft", "known_error": "These runs use the DFT code's usual PAW data, as the ground state did."}, "notes": ["The hyperfine field rests on the calculated magnetic order, leaves out its orbital and dipolar parts, which can be as large, and isn't given as a value. It has hardly been tested at this nucleus, and may be several times off.", "Spin–orbit coupling is left out, which can move the gradients at and beside Ir. In our tests it moved some heavy elements' by next to nothing, and Bi's in Bi₂Se₃ by over half.", "The gradients are those of the magnetic state, whose order, uneven filling of the orbitals or slight distortion can give a site a gradient or an asymmetry that the structure's symmetry forbids.", "The remaining notes are on the crystal's structure and ground state.", "r²SCAN puts the magnetic metals Cr, Fe and Co too low in energy beside many of their compounds, so one that has been made can seem unstable, most of all where that element is among its competing phases.", "r²SCAN can give a metal moments that are too large, or that the real one lacks, and can choose the wrong order."], "caution": "Some of these results are doubtful; see the notes after them.", "structure": {"cell": {"a": 2.665, "b": 7.925, "c": 10.971}, "sites": [["Co", "8l", 0, 0.3357, 0.334], ["Ir", "2a", 0, 0, 0], ["Ir", "4g", 0, 0.3286, 0], ["Ir", "4i", 0, 0, 0.3275]], "relaxed_in": "r²SCAN", "starting_structure": "a calculated one from the Alexandria database"}, "values": {"sites": {"Ir1": {"isomer_shift_mm_per_s": 0.76, "quadrupole_splitting_mm_per_s": 1.63, "Vzz_1e21_V_per_m2": 10.3, "asymmetry": 0.39, "Vzz_axis": "along c", "contact_hyperfine_field_T": null}, "Ir2": {"isomer_shift_mm_per_s": 0.58, "quadrupole_splitting_mm_per_s": -0.54, "Vzz_1e21_V_per_m2": -3.25, "asymmetry": 0.69, "Vzz_axis": "along a (towards a neighbouring Ir)", "contact_hyperfine_field_T": null}, "Ir3": {"isomer_shift_mm_per_s": 0.61, "quadrupole_splitting_mm_per_s": -0.69, "Vzz_1e21_V_per_m2": -4.32, "asymmetry": 0.42, "Vzz_axis": "along a (towards a neighbouring Ir)", "contact_hyperfine_field_T": null}}, "mean_isomer_shift_mm_per_s": 0.63}, "ground_state": {"method": "r²SCAN", "program": "dft", "energy_above_hull_meV_per_atom": 71, "magnetic_order": "antiferromagnetic"}, "notes_on_the_results": {"notes": ["The parameters are for atoms at rest. Velocities are for the γ ray of 73 keV. The splitting has the sign of eQVzz, for the ground level's tabulated quadrupole moment Q of +751 mb (Stone, IAEA, INDC(NDS)-0833, 2021). A site's number counts its element's sites in the structure's order.", "At Ir1 the calculation gives a contact hyperfine field of zero.", "At Ir2, a coarser mesh of k-points changes the quadrupole splitting by 0.03 mm/s.", "At Ir2 the calculation gives a contact hyperfine field of zero.", "At Ir3 the calculation gives a contact hyperfine field of size 46.6 T.", "By Löwdin's projections in the DFT code, Ir1's d orbitals hold 7.98 electrons, and dxy + dx²−y² − (dxz + dyz)/2 − dz² is −0.10, with z along the axis of Vzz; Ir2's d orbitals hold 7.94 electrons, and dxy + dx²−y² − (dxz + dyz)/2 − dz² is +0.03, with z along the axis of Vzz; Ir3's d orbitals hold 7.96 electrons, and dxy + dx²−y² − (dxz + dyz)/2 − dz² is +0.09, with z along the axis of Vzz. These counts move charge from anions to cations, so they compare only between sites with like neighbours, and to about 0.03 electron. A positive imbalance makes Vzz more positive, but uneven p orbitals, which aren't counted, often outweigh it.", "The isomer shift is against Ir metal, from the density at the nucleus by a straight line that is fitted to the measured shifts of 7 sites. So few sites make the known error itself unsure, and five of them are complex ions, which we calculated in salts of our own choice."]}, "run_times": {"this_property": ["r²SCAN single point with electric field gradients (18 atoms, 840 k-points, spin-polarised): 3.0 min on 16 vCPUs (Intel Xeon).", "r²SCAN single point with electric field gradients on a coarser k-mesh as a check (18 atoms, 420 k-points, spin-polarised): 1.9 min on 16 vCPUs (Intel Xeon).", "r²SCAN single point (18 atoms, 420 k-points, spin-polarised): 1.9 min on 16 vCPUs (AMD EPYC).", "Together these used 1.8 vCPU-hours."]}}